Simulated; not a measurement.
{"formula": "KMnCl3", "space_group": "P4/mbm", "property": "band gap and magnetic moments under pressure", "method": {"name": "r²SCAN+U (U = 1.7 eV on Mn), from cells of slightly less and more volume with the shape and atoms relaxed, at 0 K", "program": "dft", "known_error": "In our tests of r²SCAN on nine mostly stiff crystals without moments, the gap's dE/d ln V was on average 1.0 eV from the measured one and its dE/dP 7 meV per GPa, though a soft crystal's error per GPa can be many times that, and those tests say nothing of a magnet's slopes."}, "notes": ["The remaining notes are on the crystal's structure and ground state.", "In our tests on five chlorides and bromides, the gap in r²SCAN with a U was up to 1.5 eV too narrow.", "r²SCAN+U can choose the wrong magnetic order, or give one to a crystal that really has none."], "caution": "Some of these results are doubtful; see the notes after them.", "values": {"gap_slope_with_pressure_meV_per_GPa": -28.4, "gap_slope_with_log_volume_eV": 0.97, "least_direct_gap_slope_with_log_volume_eV": 1.51, "log_moment_slope_with_log_volume": 0.09, "hydrostatic_bulk_modulus_GPa": 34.2}, "structure": {"cell": {"a": 6.979, "c": 5.142}, "sites": [["K", "2c", 0, 0.5, 0.5], ["Mn", "2a", 0, 0, 0], ["Cl", "2b", 0, 0, 0.5], ["Cl", "4g", 0.1939, 0.6939, 0]], "relaxed_in": "r²SCAN+U (U = 1.7 eV on Mn)", "starting_structure": "a calculated one from the Materials Cloud three-dimensional crystals database, as copied in the data set Massive Atomic Diversity"}, "ground_state": {"method": "r²SCAN+U", "program": "dft", "energy_above_hull_meV_per_atom": 10, "band_gap_eV": 4.61, "magnetic_order": "antiferromagnetic"}, "notes_on_the_results": {"notes": ["With 2% less and more volume (steps of 0.02 in ln V), and the shape and atoms relaxed, in the same magnetic order, the pressure changes by +0.71 and −0.65 GPa, which is a bulk modulus of 34.2 GPa. Each 1% of volume changes a by 0.39% and c by 0.22%.", "The r²SCAN+U gap changes by −22 meV when squeezed and by +17 meV when stretched, so dE/d ln V is 0.97 eV and dE/dP is −28.4 meV per GPa.", "The least direct gap changes by −33 meV when squeezed and by +27 meV when stretched, so its dE/d ln V is 1.51 eV and its dE/dP is −44.3 meV per GPa.", "The integral of the spin density's size, which is 0.96 μB per atom, changes by −0.18% when squeezed and by +0.18% when stretched, so d ln m/d ln V is 0.09.", "A slope of under 1 eV in the volume is within the method's error, so even its sign is unsure.", "The remaining notes are on the crystal's structure and ground state.", "The crystal lies 10 meV per atom above another structure of this formula, one from the Materials Project in space group Pnma."]}, "run_times": {"this_property": ["r²SCAN+U relaxation in a fixed cell, 5 runs (20 atoms, 72 k-points, spin-polarised): from 12 s (1 step) to 18 s (3 steps) on 16 vCPUs (AMD EPYC), summing to 77 s.", "r²SCAN+U single point with band energies, 3 runs (20 atoms, 72 k-points, bands at 22 k-points, spin-polarised): 15 to 22 s each on 16 vCPUs (AMD EPYC), summing to 53 s.", "Together these used 35 vCPU-minutes."]}}